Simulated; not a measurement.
{"formula": "SrRu2AsP", "space_group": "I4mm", "property": "orbital make-up of the electronic states", "method": {"name": "r²SCAN, with Löwdin's projections of the states", "program": "our DFT code", "known_error": "In our tests on 61 crystals, our DFT code and VASP agreed within 0.05 eV on a centre and 1 point on a share nine times in ten, but another choice of orbitals often changes a share by 10 to 60% of itself, and typically moves a centre by 0.1 eV, or by 0.3 for an early metal's d and 0.7 for a metal's p."}, "notes": ["Our DFT code projects the states on free atoms' orbitals, made orthogonal by Löwdin's method, and our own script averages over energy, so counts and shares are approximate.", "A shell's centre is the mean energy of the middle 80% of its filled states, over all its element's atoms, and its marks are the means around their 10% and 90% points. Its count includes its share of the bonds, so a formally empty shell has one too.", "Energies are from the Fermi level, and states are counted down to −12 eV, or −17 for As 4s, As 4p and P 3p. A shell may have gaps between its marks, so its centre is a mean and needn't be a level. Weight in a distant band can pull a mark far out, and the centre too.", "Densities of states are of both spins, and are converged to about 5%, except beside narrow peaks and in dips. Those at the Fermi level are averaged over about 0.1 eV, so beside a steep edge they take in its tail.", "The rest of the states lies in shells that aren't named, such as most elements' outer s, or in no orbital, as between the atoms. Most metals' empty p shells aren't projected on, so their neighbours' counts and shares take in part of that weight.", "The empty d shell of Sr is projected on for the shares, and not for the counts.", "The d shell of Sr is wide enough to take in part of the neighbours' states, so its weight at the Fermi level can be too high."], "structure": {"cell": {"a": 4.09, "c": 11.423}, "sites": [["Sr", "2a", 0, 0, 0], ["Ru", "4b", 0, 0.5, 0.2428], ["As", "2a", 0, 0, 0.3565], ["P", "2a", 0, 0, 0.6501]], "relaxed_in": "r²SCAN", "starting_structure": "a calculated one from the Open Quantum Materials Database"}, "values": {"filled_shells": {"Ru 4d": {"electrons_per_atom": 7.5, "centre_eV": -2.74, "lower_mark_eV": -5.5, "upper_mark_eV": -0.8}, "As 4s": {"electrons_per_atom": 1.6, "centre_eV": -11.93, "lower_mark_eV": -12.5, "upper_mark_eV": -7.1}, "As 4p": {"electrons_per_atom": 3.7, "centre_eV": -4.23, "lower_mark_eV": -5.8, "upper_mark_eV": -1.6}, "P 3p": {"electrons_per_atom": 3.6, "centre_eV": -4.55, "lower_mark_eV": -6.0, "upper_mark_eV": -1.8}}, "states_at_the_fermi_level_per_eV_per_atom": 0.33, "mean_states_per_eV_per_atom_in_ranges_from_the_fermi_level": {"−1.5 to 0 eV": 0.71, "−0.3 to 0 eV": 0.37, "0 to 0.3 eV": 0.3, "0 to 1.5 eV": 0.39}, "shares_at_the_fermi_level_percent": {"Ru 4d": 55, "As 4p": 13, "P 3p": 12, "Sr 4d": 8, "As 4s": 2, "the rest": 10}, "states_at_the_fermi_level_per_eV_per_atom_of_its_element": {"Sr 4d": 0.14, "Ru 4d": 0.45, "As 4s": 0.027, "As 4p": 0.21, "P 3p": 0.2}}, "ground_state": {"method": "r²SCAN", "program": "our DFT code", "energy_above_hull_meV_per_atom": 0, "magnetic_order": "none"}, "notes_on_the_results": {"notes": ["Within 1.5 eV of the Fermi level the density of states, per eV and atom and averaged over about 0.1 eV, is highest (1.27) at the lower end of that range. Within 1.5 eV of the Fermi level it is lowest (0.29) at +0.25 eV."]}, "run_times": {"this_property": ["Our DFT code, r²SCAN single point with density of states, 2 runs (5 atoms, 9×9×9 k-mesh, 17×17×17 k-mesh for the density of states): 55 to 58 s each on 4 vCPUs (AMD EPYC).", "Of these, the runs added for the analysis of the shells (methods run: r²SCAN) used 3.7 vCPU-minutes.", "Of these, the runs added for the analysis of the Fermi level (methods run: r²SCAN) used 3.9 vCPU-minutes.", "A calculation may also rest on runs that weren't added for it."]}}